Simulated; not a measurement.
{"formula": "Cr2RhWO8", "space_group": "Cmmm", "property": "Bader charges", "method": {"name": "r²SCAN+U (U = 1 eV on Cr and 3 eV on W), with Bader's analysis of the density", "program": "our DFT code", "known_error": "In our tests on over 100 crystals, our DFT code's and VASP's mean charges of an element differed by 0.01 e in the median, and by about 0.3 e at most, in perchlorates, where our DFT code's match a calculation with all the electrons."}, "notes": ["Sites are numbered by element in the order of the structure's list, and are given only where an element's atoms differ by 0.05 e or more.", "A Bader charge is not an oxidation state: in a salt it's usually smaller, and in an alloy it also counts how the atoms share the space.", "Our own script averages the atoms' charges, and gives any maximum of the density on a bond between two like atoms of a non-metal or metalloid to those atoms.", "The values leave out spin–orbit coupling.", "The remaining notes are on the crystal's structure and ground state.", "In our tests on oxides, the gap in r²SCAN with a U missed measured ones by 0.5 eV on average, and was about as often too wide as too narrow.", "r²SCAN+U can choose the wrong magnetic order, or give one to a crystal that really has none."], "values": {"mean_charges_e": {"Cr": 1.96, "Rh": 1.6, "W": 3.24, "O": -1.1}, "charges_of_unlike_sites_e": {"O1": -1.01, "O2": -1.19, "O3": -1.09}, "mean_basin_volumes_Å3": {"Cr": 7.5, "Rh": 11.2, "W": 8.4, "O": 11.3}}, "structure": {"cell": {"a": 6.374, "b": 6.55, "c": 5.967}, "sites": [["Cr", "4k", 0, 0, 0.2453], ["Rh", "2b", 0.5, 0, 0], ["W", "2c", 0.5, 0, 0.5], ["O", "4g", 0.1947, 0, 0], ["O", "4h", 0.199, 0, 0.5], ["O", "8n", 0, 0.3022, 0.2636]], "relaxed_in": "r²SCAN+U (U = 1 eV on Cr and 3 eV on W)", "starting_structure": "a calculated one from the Alexandria database"}, "ground_state": {"method": "r²SCAN+U", "program": "our DFT code", "energy_above_hull_meV_per_atom": 23, "magnetic_order": "antiferromagnetic"}, "run_times": {"this_property": ["Our DFT code, r²SCAN+U single point with Bader charges (24 atoms, 144 k-points, spin-polarised): 22 s on 16 vCPUs (AMD EPYC)."]}}